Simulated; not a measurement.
{"formula": "Cs4HTeI", "space_group": "I4mm", "property": "spin–orbit splittings at the band edges", "method": {"name": "r²SCAN with spin–orbit coupling", "program": "dft", "known_error": "In our tests on 11 semiconductors with no atom heavier than tellurium, r²SCAN's split-off energies were typically 5% under the measured ones (in Carrier and Wei, arXiv:cond-mat/0403409), while its gaps are usually too narrow, and its spin splittings have had only one test against measurement (Sakano et al., arXiv:1205.3005)."}, "notes": ["The bands, and so the gap, were made self-consistent with spin–orbit coupling, with no atom moved.", "The remaining notes are on the crystal's structure and ground state.", "The gap in r²SCAN+rVV10 is typically 20 to 30% too narrow, by our tests.", "With spin–orbit coupling a gap in r²SCAN+rVV10 is usually too narrow, so it needn't be nearer the real one than the gap without."], "caution": "Some of these results are doubtful; see the notes after them.", "structure": {"cell": {"a": 5.673, "c": 19.965}, "sites": [["Cs", "2a", 0, 0, 0], ["Cs", "2a", 0, 0, 0.3467], ["Cs", "4b", 0, 0.5, 0.1614], ["H", "2a", 0, 0, 0.1948], ["Te", "2a", 0, 0, 0.5337], ["I", "2a", 0, 0, 0.806]], "relaxed_in": "r²SCAN+rVV10", "starting_structure": "a calculated one from the Alexandria database"}, "values": {"r²SCAN_gap_without_the_coupling_eV": 2.58, "r²SCAN_gap_with_the_coupling_eV": 2.37, "valence_top_at": "Γ", "conduction_bottom_at": "Γ", "valence_spin_splitting_meV": 0, "valence_spin_splitting_coefficient_α_eV_Å": "under 0.05", "conduction_spin_splitting_meV": 0, "conduction_spin_splitting_coefficient_α_eV_Å": "under 0.05"}, "ground_state": {"method": "r²SCAN+rVV10", "program": "dft", "energy_above_hull_meV_per_atom": 36, "magnetic_order": "none"}, "notes_on_the_results": {"notes": ["Without the coupling, the valence edge at Γ has three levels within 409 meV. With it, the second pair of levels there lies 245 meV lower than the first, and the third 831 meV lower. The closest fit to one threefold level has a split-off energy of 609 meV. That doesn't count as a value, since levels so far apart may be unrelated, and fit by chance.", "Without the coupling, the conduction edge isn't a threefold level that lies clear of the other bands, so it gets no split-off energy.", "Spins at the valence edge: the band's two branches lie within 1 meV of each other. Near Γ they have no splitting that is linear in k, or one with a coefficient under 0.05 eV Å. The fit gives about 0.043, which is too small to be resolved here.", "Spins at the conduction edge: the band's two branches lie within 1 meV of each other. Near Γ they have no splitting that is linear in k, or one with a coefficient under 0.05 eV Å. The fit gives about 0.007, which is too small to be resolved here."]}, "run_times": {"this_property": ["r²SCAN single point, 2 runs (7 atoms): 10 s (147 k-points) and 13 s (32 k-points) on 4 vCPUs (Intel Xeon).", "r²SCAN single point with band energies, 2 runs (7 atoms, 32 k-points): 8 s (bands at 4 k-points) and 15 s (bands at 39 k-points) on 4 vCPUs (Intel Xeon).", "r²SCAN+SOC single point with band energies (7 atoms, 32 k-points, with a search for the band edges over many further k-points): 21 s on 16 vCPUs (Intel Xeon).", "Together these used 8.7 vCPU-minutes."]}}